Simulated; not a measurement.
{"formula": "RbCoVCl6", "space_group": "C2", "property": "effective masses", "method": {"name": "r²SCAN+U+rVV10 without spin–orbit coupling or phonons, as the bare bands' conductivity masses, averaged over each edge's carriers at 300 K", "program": "The DFT code and BoltzTraP2 26.3.1"}, "notes": ["A carrier's mass is the harmonic mean over directions.", "The distance to the next band is the least at one k-point, among the states within 0.1 eV of the edge.", "A density-of-states mass is that of one band with both spins which would hold as many carriers.", "The moments are held in their order, which a real crystal may have lost at 300 K. Another order, even of nearly the same energy, can halve or double a heavy mass.", "Values are capped at 50 mₑ. A heavier mass is only rough, and the interpolation's noise can make it far too light.", "These masses can depend strongly on the U, and with the same U two codes differed by a quarter in one of our tests. Real carriers in such a crystal may hop as small polarons, which are left out.", "Coordinates of k are in the reciprocal axes of the conventional cell.", "The remaining notes are on the crystal's structure and ground state.", "The crystal's structure is within 0.1 Å of space group P312.", "In our tests on five chlorides and bromides, the gap in r²SCAN with a U was up to 1.5 eV too narrow.", "r²SCAN+U+rVV10 can choose the wrong magnetic order, or give one to a crystal that really has none.", "With a U, an order of the d orbitals can distort a crystal far more than it really does."], "caution": "Some of these results are doubtful; see the notes after them.", "structure": {"cell": {"a": 6.265, "b": 10.844, "c": 7.261, "beta": 90.53}, "sites": [["Rb", "2a", 0, 0, 0], ["Co", "2b", 0, 0.6675, 0.5], ["V", "2b", 0, 0.3326, 0.5], ["Cl", "4c", 0.1226, 0.4977, 0.6937], ["Cl", "4c", 0.1795, 0.1877, 0.691], ["Cl", "4c", 0.187, 0.8189, 0.6886]], "relaxed_in": "r²SCAN+U+rVV10 (U = 2.3 eV on Co and 1 eV on V)", "starting_structure": "a calculated one from the Alexandria database"}, "values": {"electron_mass_mₑ": 12, "electron_masses_by_direction_mₑ": {"at 2° from the normal to the bc plane": 7.0, "along b": 10, "at 2° from c": "over 50"}, "electron_density_of_states_mass_mₑ": 6.1, "effective_density_of_conduction_states_at_300_K_per_cm3": 3.8e+20, "conduction_bottom_at": "zone-boundary point k = (0, 1, 0)", "distance_to_the_next_conduction_band_of_its_spin_eV": 1.26, "distance_to_the_conduction_bottom_of_the_other_spin_eV": 1.22, "hole_mass_mₑ": 8.8, "hole_masses_by_direction_mₑ": {"at 21° from a": 6.2, "along b": 9.3, "at 19° from [101]": 14}, "hole_density_of_states_mass_mₑ": 4.3, "effective_density_of_valence_states_at_300_K_per_cm3": 2.2e+20, "valence_top_at": "zone-boundary point k = (0, 1, 0)", "distance_to_the_next_valence_band_of_its_spin_eV": 0.05, "distance_to_the_valence_top_of_the_other_spin_eV": 0.52}, "ground_state": {"method": "r²SCAN+U+rVV10", "program": "dft", "energy_above_hull_meV_per_atom": 32, "magnetic_order": "ferrimagnetic", "kind_of_order_is_decided_in_this_method": false}, "notes_on_the_results": {"notes": ["Electrons, whose edge lies at the zone-boundary point k = (0, 1, 0): 6.98 mₑ at 2° from the normal to the bc plane, 10.5 along b and 170 at 2° from c, with a harmonic mean of 12.3. Their density-of-states mass, that of one band with both spins which would hold as many carriers as all their valleys do, is 6.10 mₑ. At the edge's own wavevector, the next band of its spin lies 1.39 eV higher. Among the states within 0.1 eV of the edge, that vertical distance falls to about 1.26 eV. The other spin's edge lies about 1.22 eV higher.", "HSE06 puts the valence top at zone-boundary point k = (0.5, 0.5, −0.5), so the holes' masses may differ from these.", "The gap of these bands, 1.48 eV, is well under HSE06's, 2.95, but HSE06 can overstate the gaps of such compounds, so either may be the nearer.", "The remaining notes are on the crystal's structure and ground state.", "The crystal's relaxation began in space group P312 with 9 atoms in the primitive cell, and didn't keep that symmetry.", "The magnetic order is undecided, since the lowest states are too close to rank with confidence."], "on_the_method": {"known_error": "We have no test on magnets or on bands as narrow as its electrons' and holes', whose masses depend strongly on the functional and the U, and whose real carriers often hop as small polarons."}}, "run_times": {"this_property": ["r²SCAN+U+rVV10 single point with band energies, 4 runs (9 atoms, 160 k-points, spin-polarised): from 13 s (bands at 72 k-points) to 76 s (bands at 288 k-points) on 16 vCPUs, summing to 3.4 min.", "BoltzTraP2, band interpolation and Boltzmann transport (9 atoms, 3 bands, 332 irreducible k-points): 4 s on 4 vCPUs (AMD EPYC).", "Together these used 54 vCPU-minutes."]}}